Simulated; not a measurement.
{"formula": "ZrTi2TaN4", "space_group": "P2/m", "property": "electric field gradients and quadrupole couplings", "method": {"name": "r²SCAN", "program": "dft", "known_error": "In our tests on 74 crystals, 83 quadrupole couplings of various elements lay typically 10% from the measured ones, and within 25% four times in five, though small ones can be far off."}, "notes": ["The gradients are for atoms at rest. Vzz is the tensor's principal value of largest size. A coupling is the size of eQVzz/h, for the isotope's tabulated quadrupole moment Q (Stone, IAEA, INDC(NDS)-0833, 2021). A site's number counts its element's sites in the structure's order.", "Spin–orbit coupling is left out, which can move the gradients at and beside Ta. In our tests it moved some heavy elements' by next to nothing, and Bi's in Bi₂Se₃ by over half."], "caution": "Some of these results are doubtful; see the notes after them.", "structure": {"cell": {"a": 5.347, "b": 3.087, "c": 5.355, "beta": 109.48}, "sites": [["Zr", "1a", 0, 0, 0], ["Ti", "1e", 0.5, 0.5, 0], ["Ti", "1g", 0.5, 0, 0.5], ["Ta", "1f", 0, 0.5, 0.5], ["N", "2m", 0.26, 0, 0.7462], ["N", "2n", 0.264, 0.5, 0.2617]], "relaxed_in": "r²SCAN", "starting_structure": "a calculated one from the Alexandria database"}, "values": {"sites": {"Zr": {"Vzz_1e21_V_per_m2": -1.16, "asymmetry": 0.22, "isotope": "91Zr", "quadrupole_coupling_size_MHz": 4.92, "highest_NQR_line_MHz": 1.46}, "Ti1": {"Vzz_1e21_V_per_m2": 0.27, "asymmetry": 0.65, "isotope": "49Ti", "quadrupole_coupling_size_MHz": 1.63, "highest_NQR_line_MHz": 0.334}, "Ti2": {"Vzz_1e21_V_per_m2": 0.61, "asymmetry": 0.03, "isotope": "49Ti", "quadrupole_coupling_size_MHz": 3.66, "highest_NQR_line_MHz": 0.784}, "Ta": {"Vzz_1e21_V_per_m2": -2.18, "asymmetry": 0.88, "isotope": "181Ta", "quadrupole_coupling_size_MHz": 167, "highest_NQR_line_MHz": 32.8}, "N1": {"Vzz_1e21_V_per_m2": -0.79, "asymmetry": 0.12, "Vzz_axis": "along its bonds to Ti and Zr", "isotope": "14N", "quadrupole_coupling_size_MHz": 0.391, "highest_NQR_line_MHz": 0.305}, "N2": {"Vzz_1e21_V_per_m2": 0.84, "asymmetry": 0.07, "Vzz_axis": "along its bonds to Ta and Ti", "isotope": "14N", "quadrupole_coupling_size_MHz": 0.416, "highest_NQR_line_MHz": 0.32}}}, "ground_state": {"method": "r²SCAN", "program": "dft", "energy_above_hull_meV_per_atom": 110, "magnetic_order": "none"}, "notes_on_the_results": {"notes": ["By Löwdin's projections, N1's p orbital along the axis of Vzz holds 1.44 electrons, and the two across it 1.42 each on average; N2's p orbital along the axis of Vzz holds 1.42 electrons, and the two across it 1.43 each on average. These counts move charge from anions to cations, so they compare only between sites with like neighbours, and to about 0.03 electron. In our tests an imbalance of under 0.2 electron followed the gradient poorly.", "At Zr, Ti1, Ti2 and Ta, a coarser mesh of k-points may change the gradient by up to a quarter, or by 0.04 × 10²¹ V/m² where it is small.", "Where the asymmetry is near 1, Vzz's sign and axis say little."]}, "run_times": {"this_property": ["r²SCAN single point with electric field gradients, 2 runs (8 atoms): 21 s (2,448 k-points) and 23 s (4,394 k-points) on 16 vCPUs.", "r²SCAN single point (8 atoms, 1,008 k-points): 6 s on 16 vCPUs (AMD EPYC).", "Together these used 13 vCPU-minutes."]}}